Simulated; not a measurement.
{"formula": "Cr2MnRu", "space_group": "P4mm", "property": "magnetic moments under pressure", "method": {"name": "r²SCAN, from cells of slightly less and more volume with the shape and atoms relaxed, at 0 K", "program": "dft", "known_error": "In our tests of r²SCAN on three strongly magnetic metals, the net moment's fall with pressure was within 12% of the measured one in two of them, but three times too small in YFe₂, and in 29 crystals whose d ln m/d ln V was 1 or more, another meta-GGA found no magnetic order in half, and typically differed by a factor of two in the rest."}, "notes": ["r²SCAN can give V, Cr or Mn moments that are too large, or that the real metal lacks, and may then make it far too soft. In one test, on ten metals in which a third or more of the atoms were of those elements and had at least 1 μB, three bulk moduli were 24 to 43% below the measured ones, and the rest within 18%.", "The remaining notes are on the crystal's structure and ground state.", "r²SCAN puts the magnetic metals Cr, Fe and Co too low in energy beside many of their compounds, so one that has been made can seem unstable, most of all where that element is among its competing phases.", "r²SCAN can give a metal moments that are too large, or that the real one lacks, and can choose the wrong order.", "r²SCAN's large moments on Cr made several metals' volumes over 5% too large in our tests."], "values": {"log_moment_slope_with_log_volume": 1.37, "hydrostatic_bulk_modulus_GPa": 134}, "structure": {"cell": {"a": 2.992, "c": 6.006}, "sites": [["Cr", "1a", 0, 0, 0], ["Cr", "1b", 0.5, 0.5, 0.249], ["Mn", "1a", 0, 0, 0.497], ["Ru", "1b", 0.5, 0.5, 0.7573]], "relaxed_in": "r²SCAN", "starting_structure": "a calculated one from the Alexandria database"}, "ground_state": {"method": "r²SCAN", "program": "dft", "energy_above_hull_meV_per_atom": 83, "magnetic_order": "ferrimagnetic"}, "notes_on_the_results": {"notes": ["With 2% less and more volume (steps of 0.02 in ln V), and the shape and atoms relaxed, in the same magnetic order, the pressure changes by +2.79 and −2.57 GPa, which is a bulk modulus of 134 GPa. Each 1% of volume changes a by 0.31% and c by 0.38%.", "The integral of the spin density's size, which is 2.44 μB per atom, changes by −2.81% when squeezed and by +2.66% when stretched, so d ln m/d ln V is 1.37. The net moment changes by 0.000 and −0.004 μB per formula unit."]}, "run_times": {"this_property": ["r²SCAN relaxation in a fixed cell, 5 runs (4 atoms, 3,872 k-points, spin-polarised): from 15 s (1 step) to 44 s (3 steps) on 16 vCPUs (Intel Xeon), summing to 2.4 min."]}}